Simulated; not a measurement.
{"formula": "Zr2NiGe2", "space_group": "C2/m", "property": "band gap", "method": {"name": "HSE06, without phonons or spin–orbit coupling", "program": "dft", "known_error": "In our tests HSE06 closed several narrow gaps, of up to 0.3 eV, and an optical one of 0.75 eV. A zero can also be false where the real crystal has a lower symmetry."}, "structure": {"cell": {"a": 9.91, "b": 3.953, "c": 9.698, "beta": 117.51}, "sites": [["Zr", "4i", 0.0017, 0, 0.1731], ["Zr", "4i", 0.1866, 0, 0.6056], ["Ni", "4i", 0.2839, 0, 0.1562], ["Ge", "4i", 0.3483, 0, 0.9376], ["Ge", "4i", 0.4734, 0, 0.6193]], "relaxed_in": "r²SCAN", "starting_structure": "a calculated one, made by putting other elements into a structure from the Materials Project or the Crystallography Open Database and relaxing it with the learned potential PET-OMat"}, "values": {"band_gap_eV": 0.0}, "ground_state": {"method": "r²SCAN", "program": "dft", "energy_above_hull_meV_per_atom": 18, "band_gap_eV": 0.0, "magnetic_order": "none"}, "run_times": {"this_property": ["HSE06 single point with band energies (10 atoms, 98 k-points, bands at 10 k-points): 3.9 min on 16 vCPUs (AMD EPYC)."]}}